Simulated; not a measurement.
{"material": "I4/mcm Co₂B(211) on Fm-3m ScS(100)", "family": "joints between two conductors", "design": {"substrate": "ScS", "film": "Co2B", "fit": 1}, "method": "One abrupt interface between two stoichiometric slabs in vacuum, at 0 K, with the film strained to the substrate. Indices are on the axes of each space group's standard setting. Each crystal was relaxed beforehand in r²SCAN+rVV10 in VASP. The learned potential PET-MAD ranked its faces and endings, and with D3 chose the arrangement, and but for magnetic metals and some other magnets set the film's thinning and inner displacements and each slab's far face, which DFT holds as they are. r²SCAN+rVV10 in our DFT code (PAW, 480 eV, dipole correction) relaxed up to 6 Å on each side of the interface, and the same atoms of each slab alone, for up to three pairs of endings. The values are those of the pair with the highest work of separation less the cost of its two cuts, which is the potential's less what the bare slabs gain in DFT.", "check_against_measurements": {"summary": "The works were compared with published values for 30 pairs. The 6 pairs of solid elements, whose values rest on estimated surface energies, were 0.27 J/m² off (root mean square), but the 24 of a metal on a carbide, nitride or boride, mostly measured as liquid drops and then raised by 28% (the median by which the solid metals' calculated surface energies exceed their liquids' measured surface tensions), were 1.3 J/m² too high on average, and their differences hardly beat predicting none (1.15 against 1.26 J/m²). The work functions of 41 faces, nearly all of elements, were 0.31 eV off, and 0.11 eV too low on average. Works between other compounds, and the distance, are unchecked. About a fifth of the library was added after this comparison: most of its magnets, ordered alloys and semimetals, every crystal of over 24 atoms, and those with Pr, Nd or a noble gas.", "properties": {"work of separation": {"bar": "missed, with an error in a change of 1.18 J/m², against a bar of 0.45 and 1.44 for predicting no change", "least_change_taken_as_resolved": "1.45 J/m²"}, "contact potential": {"bar": "missed, with an error in a change of 0.41 eV, against a bar of 0.30 and 0.82 for predicting no change", "least_change_taken_as_resolved": "0.45 eV"}}}, "warnings": ["Nothing tests how far the two crystals would react in time, or whether this interface could be grown. Other faces, endings or oxygen contents can give very different values."], "substrate": {"formula": "ScS", "space_group": "Fm-3m", "lattice_lengths_A": [5.205, 5.205, 5.205], "face": "(100)", "cells_in_the_ending": 1, "outer_planes_before_relaxing": "ScS, ScS at 2.6 Å", "on_the_relaxed_bare_face": "each element's outermost atom lies at a depth of 0.0 Å for S and 0.4 Å for Sc", "bare_work_function_eV": 2.8}, "film": {"formula": "Co2B", "space_group": "I4/mcm", "lattice_lengths_A": [4.914, 4.914, 4.244], "face": "(211)", "cells_in_the_ending": 1, "outer_planes_before_relaxing": "CoB, Co₂ at 0.5 Å, CoB at 0.9 Å, CoB at 2.0 Å", "on_the_relaxed_bare_face": "each element's outermost atom lies at a depth of 0.0 Å for B and 0.2 Å for Co", "note": "The lattice lengths are the unstrained crystal's, and the bare levels the strained film's.", "bare_work_function_eV": 4.96}, "fit": "2 cells of Co₂B(211) on 4 of ScS(100), with [11-3] along [011], in 54.2 Å² and 112 atoms; the film is strained by +2.3% and +0.9% in the plane and −1.7% along its normal", "values": {"work_of_separation_J_per_m2": 2.16, "shortest_distance_across_A": 2.44, "contact_potential_eV": 2.16}, "standard_errors": {}, "definitions": {"work_of_separation_J_per_m2": "The energy to part the interface into two relaxed slabs, with the film still strained.", "shortest_distance_across_A": "The shortest distance between an atom of the substrate and one of the film.", "contact_potential_eV": "The film's work function less the substrate's, on the bare faces that join."}, "search": ["the learned potential PET-MAD, with D3's dispersion, relaxed 32 placings, and has a work of separation of 2.47 J/m² for this one", "ScS ends, before relaxing and in one cell of its face, in ScS, ScS at 2.6 Å", "Co₂B ends, before relaxing and in one cell of its face, in CoB, Co₂ at 0.5 Å, CoB at 0.9 Å, CoB at 2.0 Å", "the potential has no spin, and was given Ni in place of Co", "in the search, ferromagnetic Co₂B kept its bulk's structure throughout"], "other_endings": [], "bonding": "shortest distance across 2.44 Å (Co–S, the film's atom first); contacts within 1.17 times their covalent radii and 0.7 Å of both atoms' shortest: Co–S 1.8 per nm² at 2.44 Å, B–Sc 5.5 per nm² at 2.48–2.71 Å, Co–Sc 20.3 per nm² at 2.51–3.05 Å", "structure": {"cell_A": [[-7.361, 0.0, 0.0], [-3.68, -7.361, 0.0], [0.0, 0.0, 38.4]], "symbols": "Sc S Sc S Sc S Sc S Sc S Sc S Sc S Sc S Sc S Sc S Sc S Sc S Sc S Sc S Sc S Sc S Sc S Sc S Sc S Sc S B Co Co Co Co B B Co Co Co Co B B Co Co Co Co B B Co Co Co Co B B Co Co Co Co B B Co Co Co Co B B Co Co Co Co B B Co Co Co Co B B Co Co Co Co B B Co Co Co Co B B Co Co Co Co B B Co Co Co Co B", "substrate_atoms": 40, "positions_from_the_learned_potential_A": [[-7.36, -3.69, 7.76], [-5.52, -1.85, 7.45], [-5.52, -1.84, 10.14], [-7.36, -3.69, 10.22], [-7.36, -3.68, 12.77], [-5.52, -1.84, 12.77], [-5.51, -1.85, 15.31], [-7.38, -3.68, 15.39], [-7.29, -3.64, 18.68], [-5.5, -1.86, 17.81], [-3.68, -3.69, 7.76], [-1.84, -1.85, 7.45], [-1.84, -1.84, 10.14], [-3.68, -3.69, 10.22], [-3.68, -3.68, 12.77], [-1.84, -1.84, 12.77], [-1.85, -1.83, 15.35], [-3.66, -3.69, 15.39], [-3.74, -3.7, 18.66], [-1.87, -1.87, 17.91], [-3.68, -0.01, 7.76], [-5.52, -5.53, 7.45], [-5.52, -5.52, 10.14], [-3.68, -0.0, 10.22], [-3.68, 0.0, 12.77], [-5.52, -5.52, 12.77], [-5.53, -5.5, 15.32], [-7.37, -7.35, 15.4], [-3.69, -0.08, 18.63], [-5.55, -5.52, 17.83], [-7.36, -0.01, 7.76], [-9.2, -5.53, 7.45], [-9.2, -5.52, 10.14], [-7.36, -0.0, 10.22], [0.0, 0.0, 12.77], [-9.2, -5.52, 12.77], [-9.19, -5.52, 15.39], [-11.04, -7.35, 15.42], [-0.01, -0.01, 18.4], [-9.17, -5.53, 18.12], [-3.91, -1.85, 30.95], [-7.58, -1.3, 30.79], [-5.11, -0.15, 30.48], [-2.66, -0.16, 30.46], [-5.71, -2.69, 30.14], [-7.54, -5.82, 29.99], [-5.66, -6.11, 29.03], [-3.81, -1.88, 28.87], [-1.33, -0.73, 28.56], [-6.25, -0.74, 28.54], [-7.46, -6.95, 28.23], [-5.61, -2.72, 28.07], [-3.72, -3.01, 27.11], [-7.4, -2.46, 26.95], [-4.92, -1.31, 26.64], [-2.48, -1.32, 26.62], [-5.53, -3.85, 26.31], [-7.36, -6.98, 26.15], [-5.47, -7.27, 25.19], [-3.62, -3.04, 25.04], [-6.67, -5.57, 24.72], [-6.07, -1.9, 24.7], [-3.59, -0.75, 24.39], [-5.43, -3.88, 24.24], [-5.38, -0.49, 23.28], [-5.37, -7.3, 23.12], [-4.74, -2.47, 22.81], [-7.82, -6.16, 22.79], [-7.18, -1.33, 22.47], [-3.49, -0.78, 22.32], [-1.61, -1.07, 21.36], [-5.28, -0.52, 21.2], [-6.48, -6.73, 20.89], [-5.88, -3.06, 20.87], [-3.41, -1.92, 20.56], [-7.08, -1.36, 20.4], [-9.43, -5.53, 30.95], [-5.74, -4.98, 30.79], [-3.27, -3.83, 30.48], [-8.19, -3.84, 30.46], [-3.87, -6.37, 30.14], [-2.02, -2.14, 29.99], [-7.5, -2.43, 29.03], [-9.33, -5.56, 28.87], [-6.85, -4.41, 28.56], [-4.41, -4.42, 28.54], [-1.94, -3.27, 28.23], [-3.77, -6.4, 28.07], [-9.24, -6.69, 27.11], [-5.56, -6.14, 26.95], [-3.08, -4.99, 26.64], [-8.0, -5.0, 26.62], [-7.37, -0.17, 26.31], [-1.84, -3.3, 26.15], [-7.31, -3.59, 25.19], [-9.14, -6.72, 25.04], [-1.15, -1.89, 24.72], [-4.23, -5.58, 24.7], [-9.11, -4.43, 24.39], [-7.27, -0.2, 24.24], [-3.54, -4.17, 23.28], [-7.21, -3.62, 23.12], [-10.26, -6.15, 22.81], [-2.3, -2.48, 22.79], [-5.34, -5.02, 22.47], [-9.01, -4.46, 22.32], [-7.13, -4.75, 21.36], [-3.44, -4.2, 21.2], [-8.32, -3.05, 20.89], [-4.04, -6.74, 20.87], [-8.93, -5.6, 20.56], [-5.24, -5.04, 20.4]], "relaxed_positions_A": [[-7.36, -3.69, 7.76], [-5.52, -1.85, 7.45], [-5.52, -1.84, 10.14], [-7.36, -3.69, 10.22], [-7.36, -3.68, 12.77], [-5.52, -1.84, 12.77], [-5.52, -1.86, 15.34], [-7.38, -3.7, 15.4], [-7.33, -3.74, 18.69], [-5.54, -1.9, 17.83], [-3.68, -3.69, 7.76], [-1.84, -1.85, 7.45], [-1.84, -1.84, 10.14], [-3.68, -3.69, 10.22], [-3.68, -3.68, 12.77], [-1.84, -1.84, 12.77], [-1.86, -1.86, 15.39], [-3.68, -3.7, 15.39], [-3.78, -3.77, 18.71], [-1.91, -1.91, 17.95], [-3.68, -0.01, 7.76], [-5.52, -5.53, 7.45], [-5.52, -5.52, 10.14], [-3.68, -0.0, 10.22], [-3.68, 0.0, 12.77], [-5.52, -5.52, 12.77], [-5.53, -5.53, 15.33], [-7.38, -7.37, 15.41], [-3.74, -0.05, 18.57], [-5.56, -5.58, 17.82], [-7.36, -0.01, 7.76], [-9.2, -5.53, 7.45], [-9.2, -5.52, 10.14], [-7.36, -0.0, 10.22], [0.0, 0.0, 12.77], [-9.2, -5.52, 12.77], [-9.21, -5.53, 15.4], [-11.05, -7.38, 15.42], [-0.02, -0.06, 18.5], [-9.22, -5.54, 18.04], [-3.89, -1.84, 30.98], [-7.56, -1.28, 30.83], [-5.08, -0.14, 30.51], [-2.64, -0.14, 30.49], [-5.69, -2.68, 30.18], [-7.52, -5.81, 30.02], [-5.63, -6.1, 29.07], [-3.79, -1.86, 28.91], [-1.31, -0.72, 28.6], [-6.23, -0.72, 28.58], [-7.44, -6.94, 28.26], [-5.59, -2.71, 28.11], [-3.7, -3.0, 27.15], [-7.37, -2.44, 26.99], [-4.9, -1.3, 26.68], [-2.46, -1.3, 26.66], [-5.5, -3.84, 26.35], [-7.34, -6.97, 26.19], [-5.45, -7.26, 25.23], [-3.6, -3.01, 25.06], [-6.65, -5.55, 24.75], [-6.05, -1.89, 24.74], [-3.58, -0.73, 24.42], [-5.4, -3.87, 24.27], [-5.34, -0.46, 23.26], [-5.37, -7.32, 23.14], [-4.71, -2.45, 22.83], [-7.81, -6.09, 22.79], [-7.14, -1.34, 22.55], [-3.56, -0.7, 22.37], [-1.49, -1.02, 21.23], [-5.31, -0.5, 21.1], [-6.51, -6.75, 20.9], [-5.8, -3.04, 20.86], [-3.37, -1.86, 20.66], [-7.14, -1.38, 20.58], [-9.41, -5.52, 30.98], [-5.72, -4.96, 30.83], [-3.24, -3.82, 30.51], [-8.16, -3.82, 30.49], [-3.85, -6.36, 30.18], [-2.0, -2.13, 30.02], [-7.47, -2.42, 29.07], [-9.31, -5.54, 28.91], [-6.83, -4.4, 28.6], [-4.39, -4.4, 28.58], [-1.92, -3.26, 28.26], [-3.75, -6.39, 28.11], [-9.22, -6.68, 27.15], [-5.53, -6.12, 26.99], [-3.06, -4.98, 26.68], [-7.98, -4.99, 26.66], [-7.34, -0.16, 26.35], [-1.82, -3.29, 26.19], [-7.29, -3.58, 25.23], [-9.13, -6.7, 25.06], [-1.12, -1.87, 24.75], [-4.21, -5.59, 24.74], [-9.09, -4.41, 24.41], [-7.24, -0.18, 24.26], [-3.54, -4.16, 23.32], [-7.2, -3.63, 23.12], [-10.22, -6.12, 22.8], [-2.29, -2.43, 22.82], [-5.34, -5.04, 22.56], [-9.05, -4.45, 22.29], [-7.03, -4.73, 21.17], [-3.5, -4.19, 21.21], [-8.29, -3.05, 20.96], [-4.05, -6.71, 20.89], [-8.91, -5.54, 20.46], [-5.3, -5.05, 20.56]], "largest_force_eV_per_A": 0.048}, "run_times": ["structure search with the learned potential PET-MAD and D3 (112 atoms): 133 s on 16 vCPUs (AMD EPYC).", "r²SCAN+rVV10 relaxation of a slab in our DFT code, 3 runs (40 to 112 atoms): 44 to 1,014 s each on 16 vCPUs (AMD EPYC).", "r²SCAN+rVV10 single point of a slab in our DFT code (112 atoms): 389 s on 60 vCPUs (AMD EPYC).", "r²SCAN+rVV10 single point of a slab in our DFT code, 2 runs (40 to 72 atoms): 17 to 260 s each on 16 vCPUs (AMD EPYC).", "r²SCAN+rVV10 single point of a slab in our DFT code, with no result as it stopped with an error, 2 runs: 550 to 574 s each on 16 vCPUs (AMD EPYC)."]}